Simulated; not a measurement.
{"formula": "SrLu2O4", "space_group": "Fd-3m", "property": "relaxed structure and formation energy", "method": {"name": "r²SCAN", "program": "dft", "known_error": "On oxides and halides in our tests, it missed measured formation enthalpies by 0.07 eV per atom and volumes by 1% on average. Its competing phases and elements may have used any of our builds. Put on one zero, their energies agreed within 0.13 meV per atom in nine of ten, but about one magnetic run in fifty ended in another state."}, "notes": ["A learned potential took the relaxation's first steps, and DFT finished it. No distortion of lower symmetry was looked for, except any that an order of spins or orbitals brings, so the crystal may be unstable against one.", "The hull is built from a list of measured and predicted phases of these elements, in the same method. Most of those were relaxed by a learned potential and then loosely by DFT, which in a few left the potential's cell as it was.", "The formation energy is relative to fcc Sr (ferromagnetic in r²SCAN, unlike the real metal; the moments lower that metal by about 8 meV per Sr atom), hcp Lu (ferromagnetic in r²SCAN, unlike the real metal; the moments lower that metal by about 25 meV per Lu atom) and O₂ molecules.", "The relaxed crystal is itself among the listed phases, one from the Materials Project.", "The gap in r²SCAN is typically 20 to 30% too narrow, by our tests."], "structure": {"origin_choice": 2, "cell": {"a": 9.608}, "sites": [["Sr", "8a", 0.125, 0.125, 0.125], ["Lu", "16d", 0.5, 0.5, 0.5], ["O", "32e", 0.2677, 0.2677, 0.2677]], "relaxed_in": "r²SCAN", "before_relaxation": {"source": "a calculated one from the Alexandria database", "space_group": "Fd-3m", "origin_choice": 2, "cell": {"a": 9.63}, "sites": [["Sr", "8a", 0.125, 0.125, 0.125], ["Lu", "16d", 0.5, 0.5, 0.5], ["O", "32e", 0.2682, 0.2682, 0.2682]]}}, "values": {"formation_energy_eV_per_atom": -3.594, "energy_above_hull_meV_per_atom": 39, "cohesive_energy_eV_per_atom": 6.71, "band_gap_eV": 3.76, "gap_is_direct": false, "least_direct_gap_eV": 3.91, "density_g_per_cm3": 7.51, "volume_Å3_per_atom": 15.84, "magnetic_order": "none", "dimensions_of_bonding": 3, "is_polar": false, "nearest_neighbours_Å": {"Lu–O": 2.24, "Sr–O": 2.38}, "neighbours": {"Sr": "4 O at 2.38 Å [SrO₄ tetrahedron]", "Lu": "6 O at 2.24 Å [LuO₆ octahedron, angles 81 to 99°]", "O": "3 Lu at 2.24 Å and 1 Sr at 2.38 Å"}, "shortest_distances_of_other_pairs_Å": {"Lu–Lu": 3.4, "Sr–Lu": 3.98}, "lowest_mixture_of_other_formulas": [{"formula": "Lu2O3", "space_group": "Ia-3", "share_of_atoms": 0.714, "formation_energy_eV_per_atom": -3.86, "structure_is_from": "the Materials Project"}, {"formula": "SrO", "space_group": "Fm-3m", "share_of_atoms": 0.286, "formation_energy_eV_per_atom": -2.976, "structure_is_from": "the Materials Project"}], "energy_above_that_mixture_meV_per_atom": 13}, "notes_on_the_results": {"notes": ["Through its 4 O, Sr shares corners with 12 Lu. Through its 6 O, Lu shares edges with 6 Lu, and corners with 6 Sr.", "The crystal lies 39 meV per atom above another structure of this formula, one from the Materials Project in space group Pnma. That structure has a formation energy of −3.634 eV per atom and 13.9 Å³ per atom, and is listed with 28 atoms in its primitive cell. On its own mesh of k-points, that structure's gap is 4.1 eV in r²SCAN.", "No moments survive from a start with parallel spins.", "The band gap is indirect, from X to Γ. The least direct gap lies at Γ."]}, "run_times": {"relaxation_and_ground_state": ["The learned potential PET-MAD, first guess at the structure, which DFT may not use (14 atoms): 13 s on 4 vCPUs (AMD EPYC).", "r²SCAN single point, 2 runs (14 atoms): 10 s (4×4×4 k-mesh, spin-polarised) and 13 s (6×6×6 k-mesh) on 4 vCPUs (AMD EPYC).", "r²SCAN relaxation (14 atoms, 4×4×4 k-mesh, 5 steps): 10 s on 4 vCPUs (AMD EPYC).", "r²SCAN single point with band energies, 2 runs (14 atoms, 4×4×4 k-mesh): 11 s (bands at 5 k-points) and 15 s (bands at 20 k-points) on 4 vCPUs (AMD EPYC).", "Together these used 4.8 vCPU-minutes."]}}